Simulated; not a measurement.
{"material": "amorphous Pb₅₀Bi₃₀Te₂₀ oxide", "nominal_atomic_percent": {"Bi": 12.77, "O": 57.45, "Pb": 21.28, "Te": 8.51}, "how_its_cells_were_made": "The learned potential PET-MAD-S 1.6 cooled 6 melts of about 100 atoms (starting temperature 3900 to 4400 K) at 86 to 96 K/ps, with its pressure corrected to DFT's, to 45% of their starting temperature, and then to 300 K in a few ps. VASP, in r²SCAN+rVV10 without spin, then relaxed each glass's atoms and volume at 0 K. Springs kept the hot anions from pairing. So fast a quench leaves more disorder than a real glass has, and the composition may really crystallise or unmix.", "cell": "Number 5 of 6. One cell's values scatter about the glass's.", "atoms_in_the_cell": {"Bi": 12, "O": 57, "Pb": 21, "Te": 9}, "structure": {"method": "A learned potential's quench, last relaxed in r²SCAN+rVV10 by our DFT code.", "cubic_cell_side_angstrom": 12.371, "positions_angstrom": {"Bi": [[2.09, 4.17, 3.78], [4.0, 5.25, 1.11], [7.59, 6.39, 0.85], [5.84, 3.94, 4.34], [1.48, 6.45, 11.01], [10.24, 1.41, 0.43], [2.18, 8.56, 1.98], [9.43, 4.74, 10.39], [2.64, 9.59, 10.78], [11.26, 11.02, 2.33], [6.08, 11.37, 6.35], [9.11, 4.16, 3.07]], "O": [[3.9, 4.31, 5.98], [2.34, 2.06, 4.81], [10.33, 3.96, 6.3], [9.68, 12.35, 1.89], [8.94, 6.85, 11.12], [0.71, 6.69, 9.05], [6.12, 11.23, 4.27], [8.07, 1.21, 0.1], [11.28, 1.8, 9.14], [7.15, 5.42, 8.15], [3.75, 7.37, 1.21], [10.94, 8.9, 10.31], [4.27, 5.27, 8.6], [11.51, 4.38, 10.44], [0.33, 12.32, 3.43], [7.61, 9.87, 6.52], [1.24, 0.53, 10.05], [7.18, 3.11, 2.82], [1.12, 7.35, 4.29], [10.75, 9.91, 0.32], [11.8, 5.19, 3.39], [6.21, 11.89, 10.79], [3.65, 12.21, 5.84], [9.5, 2.05, 4.5], [6.29, 8.24, 8.88], [10.04, 11.89, 11.17], [3.24, 4.9, 11.48], [5.34, 9.29, 11.2], [10.45, 2.85, 2.05], [3.78, 7.12, 6.43], [3.2, 10.02, 0.83], [4.82, 9.63, 6.45], [3.47, 9.38, 3.54], [1.38, 3.23, 9.26], [2.06, 5.25, 1.84], [3.15, 7.58, 10.24], [8.28, 0.01, 5.98], [11.23, 11.14, 8.97], [8.39, 3.04, 8.84], [10.72, 7.82, 3.46], [8.69, 8.13, 1.32], [7.93, 10.06, 10.13], [1.18, 8.49, 11.82], [4.78, 2.22, 12.35], [7.7, 3.46, 6.11], [6.15, 3.91, 10.26], [5.23, 1.95, 5.01], [7.45, 6.18, 2.99], [0.94, 2.83, 2.54], [9.47, 10.85, 4.09], [1.36, 9.86, 8.96], [12.09, 0.03, 0.79], [5.58, 11.64, 1.35], [9.98, 5.73, 8.6], [4.1, 3.91, 3.07], [9.2, 5.07, 1.05], [11.01, 12.26, 6.12]], "Pb": [[9.54, 0.28, 9.09], [12.05, 1.53, 4.76], [10.66, 7.67, 0.22], [5.33, 9.3, 1.2], [7.88, 0.45, 3.47], [8.81, 8.14, 9.24], [2.79, 9.18, 5.71], [4.19, 11.67, 3.33], [8.89, 5.7, 6.67], [0.77, 11.91, 8.06], [12.12, 4.73, 8.22], [12.15, 4.34, 1.28], [3.89, 3.12, 10.36], [12.12, 8.55, 8.29], [4.35, 0.06, 12.06], [6.2, 7.95, 6.61], [7.84, 11.32, 0.09], [8.4, 8.22, 3.55], [1.57, 0.81, 1.78], [5.26, 6.69, 10.24], [6.8, 2.99, 0.28]], "Te": [[3.11, 5.54, 7.16], [6.1, 10.23, 9.73], [3.66, 1.69, 6.08], [9.57, 10.97, 5.97], [9.26, 2.39, 6.35], [0.31, 2.17, 10.36], [11.52, 10.63, 11.02], [6.65, 3.64, 8.45], [11.78, 6.7, 4.52]]}}, "density": {"method": "The volume that VASP's r²SCAN+rVV10 gave after the learned potential's quench.", "known_error": "It was 4% from the measured density (root mean square) in 45 oxide glasses and dense films.", "g_per_cm3": 7.82}, "thermal_conductivity": {"method": "Calculated by the harmonic theory of Allen and Feldman, in r²SCAN+rVV10 without spin, by our plane-wave PAW DFT code. That relaxed the cell's atoms again at its volume, to 0.003 eV/Å, and found its force constants by perturbation theory, at 500 eV and Γ. They were interpolated to 4×4×4 wavevectors, with the long-ranged forces of the Born charges. A mode's diffusivity sums its couplings to the others by the heat flux, and we gave that sum's delta function a Gaussian's standard deviation of 0.65 meV, which is four spacings of the lower half of the modes. The modes have Bose–Einstein statistics, and the structure is frozen at every temperature. Anharmonicity, the long free paths of sound waves, any electrons' heat and a film's interfaces are left out.", "known_error": "It usually reads low, and it failed its check on films. For about 55 bulk oxide glasses at room temperature, it gave a median 0.8 of the measured value, and 0.65 to 1.1 for eight in ten. About a quarter of those were measured as diffusivities, which we multiplied by our own heat capacities. For 19 oxide and nitride films the median was 0.8 too, but that range was 0.5 to 1.6, and it predicted the changes between one laboratory's films no better than assuming none. In–Zn and In–Ga–Zn oxides read 0.45 to 0.75, and no oxide of Hf or Zr could be checked. Other temperatures are nearly unchecked, and the cold values can be much lower still, as Si₃N₄'s was at 100 K.", "at_300_k_w_per_m_k": 0.341, "along_x_y_and_z_at_300_k_w_per_m_k": [0.358, 0.366, 0.298], "by_temperature_w_per_m_k": {"100 K": 0.206, "150 K": 0.26, "200 K": 0.298, "250 K": 0.323, "300 K": 0.341, "400 K": 0.362, "500 K": 0.373, "600 K": 0.379}}, "dielectric_response": {"method": "Perturbation theory in r²SCAN+rVV10 by our DFT code, on a shifted 2×2×2 mesh, with the ions' part from the harmonic modes at Γ. One soft mode can dominate that part in a cell.", "known_error": "These weren't themselves checked against measurements. In 356 oxide cells both constants were a median 2% above those of a method in VASP, whose static constant erred by about 25% against measured oxides. That one was 1.6 to 1.8 times too high for five of nine films with much La or Zr, and only 0.4 to 0.6 of the four highest measured constants, those of Nb₂O₅, SrTa₂O₆, LaLuO₃ and a bismuth borate.", "electronic_dielectric_constant": 5.05, "static_dielectric_constant": 20.6, "mean_born_charges_e": {"Bi": 3.7, "O": -2.42, "Pb": 2.95, "Te": 3.53}}, "run_times": ["r²SCAN+rVV10 relaxation, perturbation theory with a field and Allen–Feldman sums in our DFT code (99 atoms): 984 s on 16 vCPUs (AMD EPYC)."]}